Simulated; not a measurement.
{"material": "Fm-3m Cu(111) on Fm-3m Co₂MnSn(111)", "family": "joints between two conductors", "design": {"substrate": "Co2MnSn", "film": "Cu", "fit": 1}, "method": "One abrupt interface between two stoichiometric slabs in vacuum, at 0 K, with the film strained to the substrate. Indices are on the axes of each space group's standard setting. Each crystal was relaxed beforehand in r²SCAN+rVV10 in VASP. The learned potential PET-MAD ranked its faces and endings, and with D3 chose the arrangement, and but for magnetic metals and some other magnets set the film's thinning and inner displacements and each slab's far face, which DFT holds as they are. r²SCAN+rVV10 in our DFT code (PAW, 480 eV, dipole correction) relaxed up to 6 Å on each side of the interface, and the same atoms of each slab alone, for up to three pairs of endings. The values are those of the pair with the highest work of separation less the cost of its two cuts, which is the potential's less what the bare slabs gain in DFT.", "check_against_measurements": {"summary": "The works were compared with published values for 30 pairs. The 6 pairs of solid elements, whose values rest on estimated surface energies, were 0.27 J/m² off (root mean square), but the 24 of a metal on a carbide, nitride or boride, mostly measured as liquid drops and then raised by 28% (the median by which the solid metals' calculated surface energies exceed their liquids' measured surface tensions), were 1.3 J/m² too high on average, and their differences hardly beat predicting none (1.15 against 1.26 J/m²). The work functions of 41 faces, nearly all of elements, were 0.31 eV off, and 0.11 eV too low on average. Works between other compounds, and the distance, are unchecked. About a fifth of the library was added after this comparison: most of its magnets, ordered alloys and semimetals, every crystal of over 24 atoms, and those with Pr, Nd or a noble gas.", "properties": {"work of separation": {"bar": "missed, with an error in a change of 1.18 J/m², against a bar of 0.45 and 1.44 for predicting no change", "least_change_taken_as_resolved": "1.45 J/m²"}, "contact potential": {"bar": "missed, with an error in a change of 0.41 eV, against a bar of 0.30 and 0.82 for predicting no change", "least_change_taken_as_resolved": "0.45 eV"}}}, "warnings": ["r²SCAN often makes a magnetic metal's moments too large, as it may Co₂MnSn's.", "Nothing tests how far the two crystals would react in time, or whether this interface could be grown. Other faces, endings or oxygen contents can give very different values."], "substrate": {"formula": "Co2MnSn", "space_group": "Fm-3m", "lattice_lengths_A": [5.935, 5.935, 5.935], "face": "(111)", "cells_in_the_ending": 1, "outer_planes_before_relaxing": "Co, Mn at 0.9 Å, Co at 1.7 Å, Sn at 2.6 Å", "on_the_relaxed_bare_face": "each element's outermost atom lies at a depth of 0.0 Å for Co, 0.8 Å for Mn and 2.5 Å for Sn", "bare_work_function_eV": 4.15}, "film": {"formula": "Cu", "space_group": "Fm-3m", "lattice_lengths_A": [3.569, 3.569, 3.569], "face": "(111)", "cells_in_the_ending": 1, "outer_planes_before_relaxing": "Cu, Cu at 2.1 Å", "note": "The lattice lengths are the unstrained crystal's, and the bare levels the strained film's.", "bare_work_function_eV": 5.1}, "fit": "3 cells of Cu(111) on 1 of Co₂MnSn(111), with [11-2] along [10-1], in 15.3 Å² and 34 atoms; the film is strained by −4.0% and −4.0% in the plane and +2.4% along its normal", "values": {"work_of_separation_J_per_m2": 3.62, "shortest_distance_across_A": 2.24, "contact_potential_eV": 0.96}, "standard_errors": {}, "definitions": {"work_of_separation_J_per_m2": "The energy to part the interface into two relaxed slabs, with the film still strained.", "shortest_distance_across_A": "The shortest distance between an atom of the substrate and one of the film.", "contact_potential_eV": "The film's work function less the substrate's, on the bare faces that join."}, "search": ["the learned potential PET-MAD, with D3's dispersion, relaxed 32 placings of 2 pairs of endings, and has a work of separation of 4.18 J/m² for this one", "Co₂MnSn ends, before relaxing and in one cell of its face, in Co, Mn at 0.9 Å, Co at 1.7 Å, Sn at 2.6 Å", "the potential has no spin, and was given Ni in place of Co and Cr in place of Mn", "in the search, magnetic Co₂MnSn kept its bulk's structure throughout"], "other_endings": [], "bonding": "shortest distance across 2.24 Å (Cu–Co, the film's atom first); contacts within 1.17 times their covalent radii and 0.7 Å of both atoms' shortest: Cu–Co 32.8 per nm² at 2.24–2.60 Å, Cu–Mn 26.2 per nm² at 2.61–2.99 Å", "magnetism": ["bulk Co₂MnSn is ferromagnetic, with 1.0 µB on Co and 3.4 µB on Mn and 5.2 µB for each formula unit, which came lowest from 10 collinear starts in VASP's r²SCAN before it was relaxed, by 96 meV for each magnetic atom; longer and non-collinear orders weren't tried, and the real crystal's may differ", "in our DFT code's spheres, which differ from VASP's, its magnetic atoms nearest the interface have 3.4 µB on Mn and 1.6 µB on Co, against 3.5 µB on Mn and 1.8 µB on Co at the bare face; inside the slab they have 3.4 µB on Mn and 1.0 µB on Co", "with spins started as in the bulk, the joined cell has 21.9 µB, and its parts 22.2"], "moments_of_the_structures_atoms_bohr_magnetons": [-0.08, 1.22, 3.45, 1.13, -0.06, 1.08, 3.39, 0.99, -0.06, 1.1, 3.38, 1.15, -0.06, 1.25, 3.44, 1.57, 0.0, -0.0, 0.0, 0.0, 0.0, 0.04, 0.0, -0.0, -0.0, 0.0, 0.0, 0.04, 0.0, -0.0, -0.0, 0.0, 0.0, 0.01], "structure": {"cell_A": [[4.197, 0.0, 0.0], [-2.098, 3.635, 0.0], [0.0, 0.0, 38.4]], "symbols": "Sn Co Mn Co Sn Co Mn Co Sn Co Mn Co Sn Co Mn Co Cu Cu Cu Cu Cu Cu Cu Cu Cu Cu Cu Cu Cu Cu Cu Cu Cu Cu", "substrate_atoms": 16, "positions_from_the_learned_potential_A": [[2.1, 1.21, 6.57], [0.0, 2.42, 7.42], [0.0, 0.0, 8.28], [2.1, 1.21, 9.14], [0.0, 2.42, 9.99], [0.0, 0.0, 10.85], [2.1, 1.21, 11.71], [0.0, 2.42, 12.56], [0.0, 0.0, 13.42], [2.1, 1.21, 14.28], [-0.0, 2.42, 15.13], [0.0, 0.0, 15.99], [2.1, 1.21, 16.85], [-0.0, 2.42, 17.7], [0.0, 0.0, 18.56], [2.1, 1.21, 19.42], [0.72, 1.17, 31.83], [-0.68, 3.59, 29.74], [2.12, 1.18, 27.66], [0.73, 1.18, 25.58], [-0.68, 3.58, 23.47], [2.15, 1.21, 21.62], [-1.38, 2.38, 31.83], [3.52, 1.17, 29.74], [0.03, 2.39, 27.66], [-1.37, 2.4, 25.58], [-0.63, 1.18, 23.49], [0.02, 2.42, 20.21], [0.72, 3.59, 31.83], [1.42, 2.38, 29.74], [-2.07, 3.6, 27.66], [0.73, 3.61, 25.58], [1.42, 2.42, 23.49], [0.05, 0.0, 21.11]], "relaxed_positions_A": [[2.1, 1.21, 6.57], [0.0, 2.42, 7.42], [0.0, 0.0, 8.28], [2.1, 1.21, 9.14], [0.0, 2.42, 9.99], [0.0, 0.0, 10.85], [2.1, 1.21, 11.71], [0.0, 2.42, 12.56], [0.0, 0.0, 13.42], [2.1, 1.21, 14.28], [0.0, 2.42, 15.15], [0.0, -0.0, 15.99], [2.1, 1.21, 16.83], [0.0, 2.42, 17.8], [-0.0, 0.0, 18.53], [2.1, 1.21, 19.35], [0.72, 1.18, 31.86], [-0.68, 3.61, 29.77], [2.13, 1.19, 27.69], [0.73, 1.19, 25.58], [-0.69, 3.58, 23.46], [2.14, 1.21, 21.59], [-1.37, 2.39, 31.86], [3.52, 1.18, 29.77], [0.03, 2.4, 27.69], [-1.37, 2.4, 25.58], [-0.64, 1.18, 23.48], [0.02, 2.42, 20.27], [0.72, 3.61, 31.86], [1.42, 2.39, 29.77], [-2.07, 3.61, 27.69], [0.72, 3.61, 25.58], [1.41, 2.42, 23.48], [0.03, 0.0, 21.14]], "largest_force_eV_per_A": 0.06}, "run_times": ["structure search with the learned potential PET-MAD and D3 (34 atoms): 103 s on 16 vCPUs (AMD EPYC).", "r²SCAN+rVV10 relaxation of a slab in our DFT code, 3 runs (16 to 34 atoms): 39 to 357 s each on 16 vCPUs (AMD EPYC).", "r²SCAN+rVV10 single point of a slab in our DFT code, 3 runs (16 to 34 atoms): 30 to 214 s each on 16 vCPUs (AMD EPYC)."]}